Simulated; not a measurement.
{"formula": "InAl3As4", "space_group": "P-43m", "property": "point defect", "of": {"defect": "O on As's site"}, "method": {"name": "r²SCAN supercell at one k-point, searched from several starting structures in PBEsol, corrected for its size, and set against HSE06's band edges, with the energies of the states that are stable or nearly so from a larger supercell of 96 atoms", "program": "VASP 6.6.1, with our DFT code for the band edges and the permittivity, and pydefect 0.10.1 for the correction", "known_error": "Twenty donors' levels were 0.15 eV from measured ones on average, but the seven deeper than 0.1 eV were 0.4 off and the worst 1.4; formation energies were 0.5 eV off for Schottky and Frenkel pairs, nearly all in halides, and a like calculation of neutral oxygen vacancies was 0.8 eV off; those tests had no larger supercell."}, "notes": ["Charges from +1 to −1 were calculated, in a supercell of 48 atoms whose images lie 10.0 Å apart. There, at one mean-value k-point, away from Γ, VASP relaxed eleven defect structures with PBEsol, and then, with r²SCAN, the best at each charge that the defect held. A relaxation stops, often at its first step in the second functional, once it is predicted to gain under 4 meV more in the first or 8 meV in the second, and that gain is counted. One that runs out of steps may have up to 50 meV left. The size correction (after Kumagai and Oba) uses a static permittivity of 11.2.", "O₂ is taken as no richer than at 1000 K and 1 bar, and all else is at 0 K.", "Only the nearest neighbours are listed, so longer bonds may be left out.", "The remaining notes are on the crystal's structure and ground state.", "The gap in r²SCAN is typically 20 to 30% too narrow, by our tests."], "values": {"host_band_gap_eV": 2.18, "stable_charges": [1, -1], "transition_levels": [{"charges": "+1/-1", "above_valence_band_eV": 1.04, "below_conduction_band_eV": 1.14}], "formation_energy_with_fermi_level_at_valence_band_top_eV": {"+1": 1.95, "0": 3.15, "-1": 4.02}, "formation_energy_with_fermi_level_in_mid_gap_eV": 2.93, "growth_for_these_energies": {"favours_the_defect": "most", "chemical_potentials_from_elements_at_0_K_eV": {"O": -5.2, "As": -0.78}, "in_equilibrium_with": ["the phases into which the crystal would decompose, in its place", "elemental In", "solid AlAs from the Materials Project", "solid Al₂O₃ from the Materials Project"]}, "capture_of_a_carrier": {"charge_before": 0, "captures": "hole", "zero_phonon_line_eV": 1.2, "relaxation_energy_eV": 0.76, "mean_phonon_energy_meV": 22, "huang_rhys_factor": 34.5, "classical_barrier_to_nonradiative_capture_eV": 0.06, "emission_peak_if_radiative_eV": null, "emission_width_at_300_K_eV": null}}, "structure": {"cell": {"a": 5.78}, "sites": [["In", "1a", 0, 0, 0], ["Al", "3c", 0, 0.5, 0.5], ["As", "4e", 0.2606, 0.2606, 0.2606]], "relaxed_in": "r²SCAN", "starting_structure": "an ordered model of a disordered alloy, made by putting other elements into a structure from the Materials Project or the Crystallography Open Database and relaxing it with the learned potential PET-OMat"}, "ground_state": {"method": "r²SCAN", "program": "our DFT code", "energy_above_hull_meV_per_atom": 11, "magnetic_order": "none"}, "notes_on_the_results": {"notes": ["Aligned by the mean electrostatic potential, HSE06's valence-band top lies 0.21 eV below r²SCAN's, and its conduction-band bottom 0.08 eV above r²SCAN's, whose gap is 1.88 eV with the supercell's settings. Unless it is said below, a deep level stays put while those edges move, so its depth changes by that edge's shift.", "With r²SCAN, VASP also relaxed the states that are stable or nearly so in a larger supercell, of 96 atoms whose images lie 14.2 Å apart, and corrected them likewise. That changed their energies by +0.04 eV at +1, +0.02 eV at 0, +0.01 eV at 0 with the hole trapped and +0.01 eV at −1. The results include those changes, while the structures, the relaxation that follows a capture and any other state's energy are the first cell's. Counting from the valence-band top, the first cell alone gave (+1/−1) at 1.05 eV.", "The level (+1/−1) takes more than one electron at once (negative U), and there the charge 0 lies 0.16 eV higher.", "At a charge of +1, it has 2 Al at 1.83 Å and 1 In at 2.47 Å, where As had 3 Al at 2.47 Å and 1 In at 2.61 Å (of which 1 Al is now 3.65 Å away), and lies 0.6 Å off the site. At a charge of −1, it has 2 Al at 1.76 Å and 1 In at 2.64 Å, where As had 3 Al at 2.47 Å and 1 In at 2.61 Å (of which 1 Al is now 3.33 Å away), and lies 1.1 Å off the site, and one In atom has moved 0.9 Å towards the defect's site.", "These energies put the crystal 11 meV per atom above its competing phases of other formulas, which is within the functional's error, so it is taken as level with them, which narrows the chemical potentials' range or fixes them.", "At a charge of 0 the defect can capture a hole from the valence-band top, which frees 1.20 eV. The atoms then move, by 6.1 amu^½ Å in mass-weighted distance, and give 0.76 eV to phonons, so the emission peaks at 0.44 eV. Of that relaxation, 0.04 eV is the correction for the cell's size, mostly for the ions' polarisation beyond it. The motion and its forces are only those within the cell. By the forces that set off that motion, the phonons' mean energy is 22 meV, and so the Huang–Rhys factor is 35. That makes the band 0.31 eV wide at half its height in the cold, and 0.48 eV at 300 K. The two states' parabolas cross 0.06 eV up, which is the classical barrier to capture without light. Any error in HSE06's gap passes into these energies. This capture is at the level (+1/0), 1.20 eV above the valence-band top and 0.98 eV below the conduction-band bottom. That isn't among the levels above, since the state at a charge of 0 misses being stable by 0.16 eV where it comes nearest. In that state, with one unpaired electron and 71% of the atoms' spin on one In, one Al, one O and two As, it has 2 Al at 1.81 Å and 1 In at 2.47 Å, where As had 3 Al at 2.47 Å and 1 In at 2.61 Å (of which 1 Al is now 3.28 Å away), and lies 0.8 Å off the site. Stiff modes rule the phonons' mean energy, so the Huang–Rhys factor is a lower bound. By these energies so much of what the capture frees goes to phonons that it would hardly give light, so its peak and width are only for information. In our tests in GaN, this method's emission peaks were 0.15 to 0.9 eV too low."]}, "run_times": {"this_property": ["Our DFT code, r²SCAN single point (8 atoms, 54 k-points): 5 s on 4 vCPUs (AMD EPYC).", "Our DFT code, HSE06 single point (8 atoms, 54 k-points): 14 s on 16 vCPUs (AMD EPYC).", "Our DFT code, r²SCAN single point with band energies (8 atoms, 5×5×5 k-mesh, bands at 4 k-points): 5 s on 4 vCPUs (AMD EPYC).", "Our DFT code, r²SCAN DFPT Γ-point phonons, permittivity and Born charges with their ground state (8 atoms, 5×5×5 k-mesh, further k-points of its own for the field's response): 29 s on 16 vCPUs (AMD EPYC).", "pydefect, finite-size charge corrections, 18 runs: 2 to 3 s each on 4 vCPUs (AMD EPYC), summing to 44 s.", "Its runs, timed or not, include those on the perfect crystal, and any on an element, but not those behind its hull of competing phases."]}}